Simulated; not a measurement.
{"formula": "La8AuZn2", "space_group": "C2/m", "property": "Bader charges", "method": {"name": "r²SCAN, with Bader's analysis of the density", "program": "our DFT code", "known_error": "In our tests on over 100 crystals, our DFT code's and VASP's mean charges of an element differed by 0.01 e in the median, and by about 0.3 e at most, in perchlorates, where our DFT code's match a calculation with all the electrons."}, "notes": ["Sites are numbered by element in the order of the structure's list, and are given only where an element's atoms differ by 0.05 e or more.", "A Bader charge is not an oxidation state: in a salt it's usually smaller, and in an alloy it also counts how the atoms share the space.", "Our own script averages the atoms' charges, and gives any maximum of the density on a bond between two like atoms of a non-metal or metalloid to those atoms.", "Electrons between the atoms, as in an electride, count as an atom's unless the density has a maximum there.", "The values leave out spin–orbit coupling."], "values": {"mean_charges_e": {"La": 0.66, "Au": -2.04, "Zn": -1.61}, "charges_of_unlike_sites_e": {"La1": 0.39, "La2": 0.79, "La3": 0.71, "La4": 0.75}, "mean_basin_volumes_Å3": {"La": 30.6, "Au": 36.7, "Zn": 31.3}}, "structure": {"cell": {"a": 18.828, "b": 5.353, "c": 6.956, "beta": 100.68}, "sites": [["La", "4i", 0.0891, 0, 0.4451], ["La", "4i", 0.1626, 0, 0.9533], ["La", "4i", 0.2999, 0, 0.6867], ["La", "4i", 0.4712, 0, 0.2292], ["Au", "2a", 0, 0, 0], ["Zn", "4i", 0.3053, 0, 0.2555]], "relaxed_in": "r²SCAN", "starting_structure": "a calculated one from the Alexandria database"}, "ground_state": {"method": "r²SCAN", "program": "our DFT code", "energy_above_hull_meV_per_atom": 29, "magnetic_order": "none"}, "run_times": {"this_property": ["Our DFT code, r²SCAN single point with Bader charges (11 atoms, 280 k-points): 24 s on 16 vCPUs (AMD EPYC)."]}}